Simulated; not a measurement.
{"formula": "CuFeCr4Se8", "space_group": "F-43m", "property": "electronic permittivity and Born charges", "method": {"name": "HSE06 perturbation theory, with the ions held, on the structure from r²SCAN, in its magnetic order", "program": "dft", "known_error": "In our tests of HSE06 on 15 magnetic insulators, beside four in which it gave no value or didn't finish, the electronic permittivity was typically 6% from the measured one, and no crystal's mean error was much over 10%, except in two compounds of Eu, whose values were 20 and 51% too high."}, "notes": ["The indices and the reflectance, at normal incidence, hold well below the gap and above the vibrations, and the polarisability is by Clausius and Mossotti's relation.", "Tensors have x along a and y in the plane of a and b, and a Born tensor is that of the atom at its site's listed position, with a row for each direction of the field. An element's sites are numbered in the structure's order.", "The structure's stability wasn't tested in HSE06.", "The remaining notes are on the crystal's structure and ground state.", "r²SCAN's large moments can open a gap in a chalcogenide or pnictide of Fe, Co or Ni that is really a metal, as FeSe is, though a real gap may also be over twice as wide.", "r²SCAN can choose the wrong magnetic order, or give one to a crystal that really has none."], "caution": "Some of these results are doubtful; see the notes after them.", "structure": {"cell": {"a": 10.448}, "sites": [["Cu", "4a", 0, 0, 0], ["Fe", "4c", 0.25, 0.25, 0.25], ["Cr", "16e", 0.6271, 0.6271, 0.6271], ["Se", "16e", 0.3826, 0.3826, 0.3826], ["Se", "16e", 0.8671, 0.8671, 0.8671]], "relaxed_in": "r²SCAN", "starting_structure": "a calculated one from the Materials Project"}, "values": {"electronic_permittivity": 12.7, "refractive_index": 3.56, "principal_refractive_indices": [3.56, 3.56, 3.56], "birefringence": 0.0, "reflectance_below_the_gap": 0.315, "electronic_polarisability_Å3_per_formula_unit": 54.1, "electronic_permittivity_tensor": [[12.7, 0, 0], [0, 12.7, 0], [0, 0, 12.7]], "born_charges_e": [{"site": "Cu", "mean": 0.72}, {"site": "Fe", "mean": 3.39}, {"site": "Cr", "mean": 2.18, "tensor": [[2.18, 0.43, 0.43], [0.43, 2.18, 0.43], [0.43, 0.43, 2.18]]}, {"site": "Se1", "mean": -2.29, "tensor": [[-2.29, -0.91, -0.91], [-0.91, -2.29, -0.91], [-0.91, -0.91, -2.29]]}, {"site": "Se2", "mean": -0.92, "tensor": [[-0.92, 0.12, 0.12], [0.12, -0.92, 0.12], [0.12, 0.12, -0.92]]}]}, "ground_state": {"method": "r²SCAN", "program": "dft", "energy_above_hull_meV_per_atom": 0, "magnetic_order": "ferrimagnetic"}, "notes_on_the_results": {"notes": ["The DFT code puts the error of ε∞ from its k-points at 0.2, or 1.6% of its mean, which is within the 5% that we allow.", "Where the gap without exact exchange is narrow or closed, as it is here, HSE06's electronic permittivity can be far off."]}, "run_times": {"this_property": ["HSE06 single point (14 atoms, 3×3×3 k-mesh, spin-polarised): 90 s on 16 vCPUs (Intel Xeon).", "HSE06 DFPT permittivity and Born charges with their ground state (14 atoms, 3×3×3 k-mesh, 6×6×6 k-mesh for the field's response in a reduced basis, 2×2×2 k-mesh for the exact exchange in that response, spin-polarised): 25 min on 32 vCPUs (Intel Xeon).", "Together these used 13 vCPU-hours."]}}